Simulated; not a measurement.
{"formula": "NaNi(CO3)(SO4)", "space_group": "P2_1", "property": "relaxed structure and formation energy", "method": {"name": "r²SCAN+U (U = 2.4 eV on Ni)", "program": "dft", "known_error": "On oxides and halides with a U in our tests, it missed measured formation enthalpies by 0.03 eV per atom and volumes by 1% on average. Its competing phases and elements may have used any of our builds. Put on one zero, their energies agreed within 0.13 meV per atom in nine of ten, but about one magnetic run in fifty ended in another state."}, "notes": ["The hull is built from a list of measured and predicted phases of these elements, in the same method. Most of those were relaxed by a learned potential and then loosely by DFT, which in a few left the potential's cell as it was.", "The energies of the metals with a U, and of O₂, F₂ and Cl₂, each have a shift that is fitted to measured formation enthalpies.", "A label such as O1 counts that element's sites, in the structure's order.", "Its gap is called direct or indirect in the zone of the magnetic cell, which is twice as large as the crystal's primitive cell and folds its bands.", "In our tests on oxides of divalent Mn or Ni, the gap in r²SCAN with a U was mostly too narrow, by up to 1.8 eV.", "r²SCAN+U can choose the wrong magnetic order, or give one to a crystal that really has none."], "caution": "Some of these results are doubtful; see the notes after them.", "values": {"formation_energy_eV_per_atom": -1.524, "energy_above_hull_meV_per_atom": 89, "band_gap_eV": 1.08, "gap_is_direct": false, "least_direct_gap_eV": 1.12, "density_g_per_cm3": 2.7, "volume_Å3_per_atom": 13.28, "magnetic_order": "antiferromagnetic", "kind_of_order_is_decided_in_this_method": true, "net_moment_μB_per_formula_unit": 0.0, "dimensions_of_bonding": 3, "is_polar": true, "nearest_neighbours_Å": {"C–O": 1.23, "S–O": 1.46, "Ni–O": 1.97, "Na–O": 2.26}, "neighbours": {"Na": "6 O at 2.26 to 2.58 Å [1 more O at 3.01 Å]", "Ni": "6 O at 1.97 to 2.09 Å [NiO₆ octahedron, angles 66 to 107°]", "C": "3 O (1 at 1.23 and 2 at 1.30 Å)", "S": "4 O (1 at 1.46, 2 at 1.48 and 1 at 1.50 Å)", "O1 and O7": "1 C at 1.30 Å, 1 Ni at 1.97 Å (C–O–Ni 92°) and 1 Na at 2.36 to 2.50 Å", "O2, O3 and O6": "1 S at 1.48 to 1.50 Å, 1 Ni at 1.99 to 2.09 Å (S–O–Ni 130 to 140°) and 1 Na at 2.37 to 2.58 Å", "O4": "1 S at 1.46 Å and 1 Ni at 2.03 Å (S–O–Ni 139°)", "O5": "1 C at 1.23 Å and 1 Na at 2.26 Å"}, "shortest_distances_of_other_pairs_Å": {"Na–Ni": 3.13}, "lowest_mixture_of_other_formulas": [{"formula": "Na6Ni(SO4)4", "space_group": "P2_1/c", "share_of_atoms": 0.409, "formation_energy_eV_per_atom": -1.942, "structure_is_from": "the Materials Project"}, {"formula": "NiCO3", "space_group": "R-3c", "share_of_atoms": 0.227, "formation_energy_eV_per_atom": -1.506, "structure_is_from": "the Materials Project"}, {"formula": "NiSO4", "space_group": "Cmcm", "share_of_atoms": 0.182, "formation_energy_eV_per_atom": -1.521, "structure_is_from": "the Materials Project"}, {"formula": "CO2", "space_group": "Pa-3", "share_of_atoms": 0.136, "formation_energy_eV_per_atom": -1.463, "structure_is_from": "the Materials Project"}, {"formula": "O2", "share_of_atoms": 0.045}], "energy_above_that_mixture_meV_per_atom": 89}, "structure": {"cell": {"a": 5.003, "b": 6.47, "c": 9.028, "beta": 88.92}, "sites": [["Na", "2a", 0.2152, 0, 0.2667], ["Ni", "2a", 0.2285, 0.2048, 0.8518], ["C", "2a", 0.3259, 0.2036, 0.5913], ["S", "2a", 0.2882, 0.7115, 0.9263], ["O", "2a", 0.0877, 0.2139, 0.6501], ["O", "2a", 0.1462, 0.7188, 0.0714], ["O", "2a", 0.2122, 0.5269, 0.8405], ["O", "2a", 0.2268, 0.8913, 0.8355], ["O", "2a", 0.3743, 0.1862, 0.4581], ["O", "2a", 0.4183, 0.1989, 0.0441], ["O", "2a", 0.5051, 0.2117, 0.6932]], "relaxed_in": "r²SCAN+U (U = 2.4 eV on Ni)", "before_relaxation": {"source": "a calculated one from the Materials Project", "space_group": "P2_1", "cell": {"a": 5.183, "b": 6.553, "c": 9.052, "beta": 92.14}, "sites": [["Na", "2a", 0.2388, 0, 0.2608], ["Ni", "2a", 0.2171, 0.2126, 0.8514], ["C", "2a", 0.2765, 0.2315, 0.5825], ["S", "2a", 0.277, 0.7218, 0.9257], ["O", "2a", 0.0509, 0.2294, 0.6397], ["O", "2a", 0.1444, 0.7304, 0.0691], ["O", "2a", 0.1971, 0.5383, 0.8384], ["O", "2a", 0.2157, 0.9016, 0.8334], ["O", "2a", 0.3075, 0.232, 0.4456], ["O", "2a", 0.4369, 0.2079, 0.041], ["O", "2a", 0.4671, 0.2316, 0.6798]]}}, "notes_on_the_results": {"notes": ["DFT reaches this structure both by itself and after a learned potential has taken the relaxation's first steps. No distortion of lower symmetry was looked for, except any that an order of spins or orbitals brings, so the crystal may be unstable against one.", "The crystal's relaxation moved far from the starting structure.", "Through its 6 O, Na shares a face with 1 Ni, and corners with 2 Ni, 3 C and 3 S. Through its 6 O, Ni shares a face with 1 Na, an edge with 1 C, and corners with 2 Na and 4 S. Through its 3 O, C shares an edge with 1 Ni, and corners with 3 Na. Through its 4 O, S shares corners with 3 Na and 4 Ni.", "The formation energy is relative to bcc Na, Ni's fitted energy, graphite, orthorhombic S₈ and O₂'s fitted energy.", "No other structure of this formula was found to lie lower.", "Occupations of the d shells' natural orbitals, out of 1 for each spin, with U = 2.4 eV on Ni: Ni, majority 1.00 × 3, 0.99, 0.85 and minority 1.00 × 3, 0.20, 0.14."]}, "run_times": {"relaxation_and_ground_state": ["The learned potential PET-OMat, first guess at the structure, which DFT may not use (22 atoms): 15 s on 4 vCPUs (AMD EPYC).", "r²SCAN+U single point, 3 runs (22 atoms): from 41 s (72 k-points, light settings) to 60 s (36 k-points, spin-polarised) on 4 vCPUs (Intel Xeon), summing to 2.6 min.", "r²SCAN+U single point, 17 runs (spin-polarised): from 13 s (22 atoms, 72 k-points, light settings) to 96 s (44 atoms, 64 k-points) on 16 vCPUs (Intel Xeon), summing to 9.6 min.", "r²SCAN+U relaxation, 2 runs (22 atoms, spin-polarised): 42 s (36 k-points, 7 steps) and 65 s (72 k-points, 9 steps) on 16 vCPUs (Intel Xeon).", "r²SCAN+U single point with band energies, 3 runs (44 atoms, 64 k-points, spin-polarised): from 89 s (bands at 17 k-points) to 4.3 min (bands at 80 k-points) on 16 vCPUs (Intel Xeon), summing to 7.8 min.", "Together these used 5.3 vCPU-hours."]}}